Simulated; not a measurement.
{"formula": "WS2", "space_group": "P6_3/mmc", "property": "point defect", "of": {"defect": "interstitial S"}, "method": {"name": "HSE06 supercell at one k-point, with the atoms relaxed from where r²SCAN+rVV10 left them after a search in PBEsol, and corrected for its size, with r²SCAN+rVV10's changes of energy in a larger supercell of 114 atoms", "program": "VASP 6.6.1, with our DFT code for the band gap and the permittivities, and pydefect 0.10.1 for the correction", "known_error": "This sort of defect wasn't checked systematically, but donors' levels deeper than 0.1 eV were 0.3 eV from measured ones on average, and anion vacancies' 0.5 eV; those tests had no larger supercell and no relaxation in the hybrid."}, "notes": ["Charges from 0 to −2 were calculated, in a supercell of 54 atoms whose images lie 9.5 Å apart. There, at one mean-value k-point, away from Γ, VASP relaxed twelve defect structures with PBEsol, and then, with r²SCAN+rVV10, the best at each charge that the defect held. A relaxation stops, often at its first step in the second functional, once it is predicted to gain under 4 meV more in the first or 8 meV in the second, and that gain is counted. One that runs out of steps may have up to 50 meV left. The size correction (after Kumagai and Oba) uses a static permittivity of 5.4 to 13.3 by axis.", "Only the nearest neighbours are listed, so longer bonds may be left out.", "The remaining notes are on the crystal's structure and ground state.", "The gap in r²SCAN+rVV10 is typically 20 to 30% too narrow, by our tests."], "caution": "Some of these results are doubtful; see the notes after them.", "structure": {"cell": {"a": 3.17, "c": 12.492}, "sites": [["W", "2c", "1/3", "2/3", 0.25], ["S", "4f", "1/3", "2/3", 0.6249]], "relaxed_in": "r²SCAN+rVV10", "starting_structure": "a measured one from the Crystallography Open Database"}, "values": {"host_band_gap_eV": 1.59, "stable_charges": [0], "further_charges_may_be_stable": true, "transition_levels": []}, "ground_state": {"method": "r²SCAN+rVV10", "program": "our DFT code", "energy_above_hull_meV_per_atom": 0, "magnetic_order": "none"}, "notes_on_the_results": {"notes": ["VASP then relaxed the perfect cell and four of the defect's structures in HSE06, on the same lattice but without dispersion forces. The perfect cell's atoms moved by up to 0.02 Å, which gained 0.13 eV, and the defect's structures were given the same moves beforehand. The valence-band top is the perfect cell's highest level, moved by r²SCAN's step from its k-point to the true top. The gap of 1.59 eV is HSE06's by our DFT code on r²SCAN's structure, plus the 0.01 eV by which relaxing widened it at the cell's k-point. These values leave out spin–orbit coupling, which narrows the ground state's gap by 0.05 eV.", "With r²SCAN+rVV10, VASP also relaxed the states that are stable or nearly so in a larger supercell, of 114 atoms whose images lie 13.8 Å apart, and corrected them likewise. That changed their energies by −0.02 eV at 0, +0.25 eV at −1 and +0.37 eV at −2. HSE06 wasn't run in that cell, and its energies at those charges are given the same changes.", "The defect is neutral at every Fermi level, with no level found in the gap. No positive state was found to be stable in the gap. No negative state was found to be stable in the gap (though the crossing (0/−2) lies only 0.34 eV inside the conduction band).", "Counting from the valence-band top, the study from r²SCAN+rVV10's energies, in HSE06's gap of 1.58 eV on r²SCAN's structure, has no level in the gap.", "At a charge of 0, it has 1 S at 1.87 Å.", "At a charge of −2 it can rearrange, but the best such structure that was found misses being stable by 0.69 eV where it comes nearest: it has 6 S at 2.52 to 2.56 Å.", "The defect's own relaxation in HSE06 gained 0.02 eV at 0, 0.28 eV at −1 and 0.01 eV at −2.", "At a charge of 0 at least one starting structure didn't settle, or rearranged the whole cell, and is left out. No run was made at a positive charge, since the search stops where PBEsol shows no level of the defect's own for more holes, so such a state isn't ruled out."]}, "run_times": {"this_property": ["Our DFT code, r²SCAN single point, 2 runs (6 atoms): 5 s (98 k-points) and 5 s (432 k-points) on 4 vCPUs (AMD EPYC).", "Our DFT code, r²SCAN single point with band energies, 4 runs (6 atoms): from 4 s (98 k-points, bands at 7 k-points) to 5 s (98 k-points, bands at 21 k-points) on 4 vCPUs (AMD EPYC), summing to 18 s.", "Our DFT code, HSE06 single point with band energies (6 atoms, 243 k-points, bands at 4 k-points): 33 s on 16 vCPUs (AMD EPYC).", "Our DFT code, r²SCAN DFPT Γ-point phonons, permittivity and Born charges with their ground state (6 atoms, 243 k-points, 243-point k-mesh for the density and further k-points of its own for the field's response): 18 s on 16 vCPUs (AMD EPYC).", "pydefect, finite-size charge corrections, 16 runs: 2 to 4 s each on 4 vCPUs, summing to 44 s.", "Its runs, timed or not, include those on the perfect crystal, and the semilocal search for the defect's structures."]}}